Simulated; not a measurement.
{"property": "segregation of a dopant, solute or vacancy to a planar fault", "host": "Rh", "host_structure": "fcc", "fault": "coherent twin boundary on (1 1 1)", "guest": "Zn on a site of Rh", "series": ["Guests on sites of Rh at the coherent twin boundary on (1 1 1) in fcc Rh"], "definition": "A segregation energy is that of the cell with the guest at a site, less that with it at the reference, 8.8 Å from the fault's middle. A negative one means that the fault binds the guest.", "method": "r²SCAN, with plane waves and PAW, in a fixed periodic cell of 192 sites, in which the faults lie 18 Å apart and the guest 9.3 Å from its images. The learned potential PET-MAD, which knows no charge, relaxed 15 starts, with the guest or its neighbours pushed off each site. r²SCAN relaxed every atom, from each ideal site, keeping each start's symmetry. The plane waves faded out smoothly about a cutoff of 450 eV, with Gaussian smearing of 0.2 eV, and energies are taken to zero width. It was relaxed on 4×4×1 k-points, and its energy is on 7×7×2. The DFT code's search for lower electronic states ran on each final structure, on the coarser mesh, and included magnetic ones. PBEsol and RPBE repeated the main sites as single points on r²SCAN's structures, at 360 and 360 eV. The structures were scaled by 0.995 for PBEsol and 1.014 for RPBE, which brings the pure host to that functional's own volume. There is no spin–orbit coupling, and no vibration or temperature. Neighbours are listed out to 3.28 Å, or to 1.22 times the nearest one's distance if that is more.", "known_errors": "No segregation energy has been checked directly. The changes that they imply in an intrinsic fault's energy missed their check against four measured alloys of Cu and Ag, with 5 to 10% of solute: all fell, as measured, but the median error was 75% (8 mJ/m²), and the three of Cu fell too far. Wider or longer cells, or denser k-meshes, moved the energies of ten substitutional solutes in nonmagnetic elemental metals by 0.005 eV (5%) on average, and at most by 0.02. Larger cells weren't tried in compounds. A search with three times the starts and no symmetry changed one of 13 cases drawn at random, none of them an interstitial, by over 0.01 eV. That was Ni in TiN, by 0.06, which can leave its site in several directions. A metal's expansion is an estimate, corrected by the finer mesh's stress and a guessed stiffness, and can differ by 0.05 Å from its relaxed structure's.", "segregation_energy_on_the_site_nearest_the_fault's_middle_eV": {"r2SCAN": -0.079, "PBEsol": -0.089, "RPBE": -0.075}, "agreement": "The methods agree on the sign. They span 0.014, or 17% of their mean size.", "sites": [{"height_ang": 0.0, "segregation_energy_eV": {"r2SCAN": -0.079, "PBEsol": -0.089, "RPBE": -0.075}, "r2SCAN": {"without_the_guest": {"stacking": "hexagonal", "neighbours_ang": "6 Rh at 2.688, 6 Rh at 2.693", "bader_charge_e": -0.01}, "neighbours_ang": "12 Rh at 2.689", "move_off_the_site_ang": 0.0, "bader_charge_e": 0.51, "segregation_on_the_coarser_mesh_eV": -0.085}}, {"height_ang": -2.2, "segregation_energy_eV": {"r2SCAN": -0.066, "PBEsol": -0.054, "RPBE": -0.05}, "r2SCAN": {"without_the_guest": {"stacking": "cubic", "neighbours_ang": "3 Rh at 2.682, 6 Rh at 2.688, 3 Rh at 2.693", "bader_charge_e": 0.01}, "neighbours_ang": "6 Rh at 2.680, 6 Rh at 2.691", "move_off_the_site_ang": 0.0, "bader_charge_e": 0.52, "segregation_on_the_coarser_mesh_eV": -0.085}}, {"height_ang": -4.39, "segregation_energy_eV": {"r2SCAN": 0.019}, "r2SCAN": {"without_the_guest": {"stacking": "cubic", "neighbours_ang": "3 Rh at 2.682, 9 Rh at 2.688", "bader_charge_e": 0.0}, "neighbours_ang": "6 Rh at 2.682, 6 Rh at 2.689", "move_off_the_site_ang": 0.01, "bader_charge_e": 0.52, "segregation_on_the_coarser_mesh_eV": 0.014}}, {"height_ang": -6.58, "segregation_energy_eV": {"r2SCAN": 0.006}, "r2SCAN": {"without_the_guest": {"stacking": "cubic", "neighbours_ang": "12 Rh at 2.688", "bader_charge_e": 0.0}, "neighbours_ang": "6 Rh at 2.683, 6 Rh at 2.694", "move_off_the_site_ang": 0.0, "bader_charge_e": 0.51, "segregation_on_the_coarser_mesh_eV": -0.002}}, {"height_ang": -8.78, "role": "the reference", "stands_at_eV": 0.0, "r2SCAN": {"without_the_guest": {"stacking": "cubic", "neighbours_ang": "12 Rh at 2.688", "bader_charge_e": 0.0}, "neighbours_ang": "6 Rh at 2.683, 6 Rh at 2.693", "move_off_the_site_ang": 0.0, "bader_charge_e": 0.52}}], "change_in_the_fault's_energy_for_each_percent_of_those_sites_mJ_per_m2": {"about": "It's an estimate for dilute guests spread at random, with no segregation. One part sums the energies on the 5 atomic planes of Rh nearest the fault, and is uncertain by about 0.8, from the reference alone. The other is from the fault's own stress, as each per cent changes the lattice by −0.006%, taken as alike along all axes.", "r2SCAN": -4.4, "its_parts": {"from_the_sites": -4.4, "from_the_lattice": 0.0}}, "relaxation_volume_at_the_reference_from_the_cell's_pressure_r2SCAN_ang3": -0.3, "clean_fault_r2SCAN": {"energy_mJ_per_m2": 118, "expansion_along_the_normal_ang": 0.0, "volume_for_each_site_ang3": 13.73}, "perfect_crystal_r2SCAN": {"space_group": "Fm-3m (225)", "unstrained_cell_to_which_the_indices_refer": {"a_ang": 3.801, "b_ang": 3.801, "c_ang": 3.801, "alpha": 90.0, "beta": 90.0, "gamma": 90.0}, "bulk_modulus_at_fixed_shape_and_sites_GPa": 281}, "structures_r2SCAN": {"about": "The atoms are those nearest the guest, in Å from it, with z along the fault's normal.", "cell_ang": [[8.063, -4.655, 0.0], [0.0, 9.311, 0.0], [0.0, 0.0, 35.118]], "at_a_height_of_0.0_ang": ["Zn 0.000 0.000 0.000", "Rh 1.338 2.330 0.000", "Rh 2.687 -0.006 0.000", "Rh -1.349 -2.324 0.000", "Rh 1.349 -2.324 0.000", "Rh -2.687 -0.006 0.000", "Rh -1.338 2.330 0.000", "Rh -1.344 0.776 -2.198", "Rh -1.344 0.776 2.198", "Rh 0.000 -1.551 -2.198", "Rh 0.000 -1.551 2.198", "Rh 1.344 0.776 -2.198", "Rh 1.344 0.776 2.198", "Rh -2.682 -1.549 -2.197", "Rh -2.682 -1.549 2.197", "Rh 2.682 -1.549 -2.197", "Rh 2.682 -1.549 2.197", "Rh 0.000 3.097 -2.197", "Rh 0.000 3.097 2.197", "Rh -1.343 -0.775 -4.385", "Rh -1.343 -0.775 4.385", "Rh 0.000 1.551 -4.385", "Rh 0.000 1.551 4.385", "Rh 1.343 -0.775 -4.385", "Rh 1.343 -0.775 4.385", "Rh 4.031 2.328 0.000", "Rh 0.000 -4.655 0.000", "Rh -4.031 2.328 0.000", "Rh 4.030 0.778 -2.198", "Rh 4.030 0.778 2.198"], "at_the_reference": ["Zn 0.000 0.000 0.000", "Rh 1.341 2.323 0.000", "Rh 2.683 0.000 0.000", "Rh -1.341 -2.323 0.000", "Rh 1.341 -2.323 0.000", "Rh -2.683 0.000 0.000", "Rh -1.341 2.323 0.000", "Rh 1.345 0.776 -2.200", "Rh -1.345 -0.776 2.200", "Rh 1.345 -0.776 2.200", "Rh 0.000 -1.553 -2.200", "Rh 0.000 1.553 2.200", "Rh -1.345 0.776 -2.200", "Rh 2.682 1.548 2.190", "Rh -2.682 -1.548 -2.190", "Rh 0.000 -3.097 2.190", "Rh 2.682 -1.548 -2.190", "Rh -2.682 1.548 2.190", "Rh 0.000 3.097 -2.190", "Rh 4.032 2.328 0.000", "Rh 0.000 4.655 0.000", "Rh 4.032 -2.328 0.000", "Rh 2.692 -3.102 2.194", "Rh 1.341 -3.882 -2.194", "Rh -1.341 3.882 2.194", "Rh -2.692 3.102 -2.194", "Rh 1.343 0.775 4.392", "Rh -1.343 -0.775 -4.392", "Rh 0.000 -1.550 4.392", "Rh 1.343 -0.775 -4.392"]}, "run_times": ["r²SCAN relaxation of the perfect crystal, in the DFT code (1 atoms): 13 s on 8 vCPUs (AMD EPYC).", "r²SCAN relaxation of a fault, with single points of it and of the perfect crystal, in the DFT code (16 atoms): 461 s on 16 vCPUs (AMD EPYC).", "a search of a guest's sites and forms on the learned potential PET-MAD (192 atoms): 64 s on 16 vCPUs (Intel Xeon).", "r²SCAN runs of the wide cell without a guest, in the DFT code, 2 runs (192 atoms): 192 to 958 s each on 16 vCPUs (AMD EPYC, Intel Xeon).", "r²SCAN relaxation and single point of a guest at one site, in the DFT code, 5 runs (192 atoms): 1,257 to 3,022 s each on 32 vCPUs (AMD EPYC, Intel Xeon).", "PBEsol search for the perfect crystal's volume, in the DFT code (1 atoms): 7 s on 8 vCPUs (AMD EPYC).", "PBEsol single points on r²SCAN's structures, in the DFT code, 3 runs (192 atoms): 2,227 to 2,280 s each on 16 vCPUs (Intel Xeon).", "RPBE search for the perfect crystal's volume, in the DFT code (1 atoms): 8 s on 8 vCPUs (AMD EPYC).", "RPBE single points on r²SCAN's structures, in the DFT code, 3 runs (192 atoms): 680 to 4,505 s each on 16 vCPUs (AMD EPYC, Intel Xeon)."]}